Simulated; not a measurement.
{"series": "A free film of tetragonal (P4₂/nmc) Hf0.5Zr0.5O2 with (100) faces, 8 layers of cations thick, at its crystal's own lattice, with n × (O replaced by NH) on each face of the cell", "what_changes": "the number n", "about": "These values are gathered from the members' own records, and the series may have further members that aren't given here. A pair of members is compared in the methods that have both. The methods disagree on it if two put it in opposite orders, each by more than any stated margin, and it's otherwise too close to tell if one is within that margin. Signs are counted likewise. A percentage is null where the mean size is within the margin. Agreement between methods doesn't show that they're right.", "quantities": [{"quantity": "the mean surface energy of its two faces, against free NH3 and H2O at 0 K, in J/m²", "methods_and_checks": ["Single points, in VASP unless another code is named, on r²SCAN+rVV10 structures that the learned potential PET-MAD searched, at 0 K with static nuclei. One-shot HSE06 is HSE06's energy and levels on r²SCAN+rVV10's orbitals, without self-consistency. It hasn't been checked against measurements. A search with twice the effort, from another seed, found a lower form, by over 0.02 J/m², in 3 of 34 films with an ending or moved ions that keep their phase. The largest gain was 0.09 J/m², or 8% of their mean surface energy. The records give the forms so found, but a film with no such start may have missed as much."], "members": [{"member": "n = 1", "note": "A film that we count as having left this phase is 0.11 J/m² lower in r²SCAN+rVV10. Any faces with which it leaves its phase are passed over, so its faces needn't be those that it has at other thicknesses. The bare film that its change counts from is only metastable, 0.30 J/m² over one that has left the phase, in r²SCAN+rVV10.", "r²SCAN+rVV10": 2.228, "r²SCAN": 1.989, "PBEsol": 1.816, "LDA": 2.088, "one-shot HSE06": 1.824, "HSE06": 1.822}, {"member": "n = 3", "note": "A film that we count as having left this phase is 0.11 J/m² lower in r²SCAN+rVV10. Any faces with which it leaves its phase are passed over, so its faces needn't be those that it has at other thicknesses. The bare film that its change counts from is only metastable, 0.30 J/m² over one that has left the phase, in r²SCAN+rVV10.", "r²SCAN+rVV10": 3.042, "r²SCAN": 2.83, "PBEsol": 2.574, "LDA": 2.844, "one-shot HSE06": 2.603, "HSE06": 2.603}], "agreement": {"margin": 0.02, "all methods": {"on_each_member's_sign": {"agree": 2, "disagree": 0}, "on_each_pair's_order": {"agree": 1, "disagree": 0}}, "r²SCAN against r²SCAN+rVV10": {"on_each_member's_sign": {"agree": 2, "disagree": 0}, "on_each_pair's_order": {"agree": 1, "disagree": 0}, "mean_difference": -0.225, "mean_absolute_difference_as_percent_of_the_mean_size": 8.6, "mean_absolute_difference_in_changes_between_members_as_percent_of_their_mean_size": 3.3}, "PBEsol against r²SCAN+rVV10": {"on_each_member's_sign": {"agree": 2, "disagree": 0}, "on_each_pair's_order": {"agree": 1, "disagree": 0}, "mean_difference": -0.44, "mean_absolute_difference_as_percent_of_the_mean_size": 16.7, "mean_absolute_difference_in_changes_between_members_as_percent_of_their_mean_size": 6.9}, "LDA against r²SCAN+rVV10": {"on_each_member's_sign": {"agree": 2, "disagree": 0}, "on_each_pair's_order": {"agree": 1, "disagree": 0}, "mean_difference": -0.169, "mean_absolute_difference_as_percent_of_the_mean_size": 6.4, "mean_absolute_difference_in_changes_between_members_as_percent_of_their_mean_size": 7.1}, "one-shot HSE06 against r²SCAN+rVV10": {"on_each_member's_sign": {"agree": 2, "disagree": 0}, "on_each_pair's_order": {"agree": 1, "disagree": 0}, "mean_difference": -0.421, "mean_absolute_difference_as_percent_of_the_mean_size": 16.0, "mean_absolute_difference_in_changes_between_members_as_percent_of_their_mean_size": 4.3}, "HSE06 against r²SCAN+rVV10": {"on_each_member's_sign": {"agree": 2, "disagree": 0}, "on_each_pair's_order": {"agree": 1, "disagree": 0}, "mean_difference": -0.422, "mean_absolute_difference_as_percent_of_the_mean_size": 16.0, "mean_absolute_difference_in_changes_between_members_as_percent_of_their_mean_size": 4.1}}}, {"quantity": "the film's energy over the compound's usual crystal, against free NH3 and H2O at 0 K, in meV per cation", "methods_and_checks": ["Single points, in VASP unless another code is named, on r²SCAN+rVV10 structures that the learned potential PET-MAD searched, at 0 K with static nuclei. One-shot HSE06 is HSE06's energy and levels on r²SCAN+rVV10's orbitals, without self-consistency. It hasn't been checked against measurements. A search with twice the effort, from another seed, found a lower form, by over 0.02 J/m², in 3 of 34 films with an ending or moved ions that keep their phase. The largest gain was 0.09 J/m², or 8% of their mean surface energy. The records give the forms so found, but a film with no such start may have missed as much."], "members": [{"member": "n = 1", "note": "A film that we count as having left this phase is 0.11 J/m² lower in r²SCAN+rVV10. Any faces with which it leaves its phase are passed over, so its faces needn't be those that it has at other thicknesses. The bare film that its change counts from is only metastable, 0.30 J/m² over one that has left the phase, in r²SCAN+rVV10.", "r²SCAN+rVV10": 739.2, "r²SCAN": 689.4, "PBEsol": 632.2, "LDA": 688.9, "one-shot HSE06": 653.4, "HSE06": 651.6}, {"member": "n = 3", "note": "A film that we count as having left this phase is 0.11 J/m² lower in r²SCAN+rVV10. Any faces with which it leaves its phase are passed over, so its faces needn't be those that it has at other thicknesses. The bare film that its change counts from is only metastable, 0.30 J/m² over one that has left the phase, in r²SCAN+rVV10.", "r²SCAN+rVV10": 975.0, "r²SCAN": 932.8, "PBEsol": 851.7, "LDA": 907.5, "one-shot HSE06": 878.9, "HSE06": 877.6}], "agreement": {"margin": 3.0, "all methods": {"on_each_member's_sign": {"agree": 2, "disagree": 0}, "on_each_pair's_order": {"agree": 1, "disagree": 0}}, "r²SCAN against r²SCAN+rVV10": {"on_each_member's_sign": {"agree": 2, "disagree": 0}, "on_each_pair's_order": {"agree": 1, "disagree": 0}, "mean_difference": -46.0, "mean_absolute_difference_as_percent_of_the_mean_size": 5.4, "mean_absolute_difference_in_changes_between_members_as_percent_of_their_mean_size": 3.2}, "PBEsol against r²SCAN+rVV10": {"on_each_member's_sign": {"agree": 2, "disagree": 0}, "on_each_pair's_order": {"agree": 1, "disagree": 0}, "mean_difference": -115.0, "mean_absolute_difference_as_percent_of_the_mean_size": 13.4, "mean_absolute_difference_in_changes_between_members_as_percent_of_their_mean_size": 6.9}, "LDA against r²SCAN+rVV10": {"on_each_member's_sign": {"agree": 2, "disagree": 0}, "on_each_pair's_order": {"agree": 1, "disagree": 0}, "mean_difference": -58.9, "mean_absolute_difference_as_percent_of_the_mean_size": 6.9, "mean_absolute_difference_in_changes_between_members_as_percent_of_their_mean_size": 7.3}, "one-shot HSE06 against r²SCAN+rVV10": {"on_each_member's_sign": {"agree": 2, "disagree": 0}, "on_each_pair's_order": {"agree": 1, "disagree": 0}, "mean_difference": -91.0, "mean_absolute_difference_as_percent_of_the_mean_size": 10.6, "mean_absolute_difference_in_changes_between_members_as_percent_of_their_mean_size": 4.4}, "HSE06 against r²SCAN+rVV10": {"on_each_member's_sign": {"agree": 2, "disagree": 0}, "on_each_pair's_order": {"agree": 1, "disagree": 0}, "mean_difference": -92.5, "mean_absolute_difference_as_percent_of_the_mean_size": 10.8, "mean_absolute_difference_in_changes_between_members_as_percent_of_their_mean_size": 4.2}}}, {"quantity": "the film's gap, in eV", "methods_and_checks": ["Single points, in VASP unless another code is named, on r²SCAN+rVV10 structures that the learned potential PET-MAD searched, at 0 K with static nuclei. One-shot HSE06 is HSE06's energy and levels on r²SCAN+rVV10's orbitals, without self-consistency. The crystals' ionisation energies in HSE06, one-shot or self-consistent, against 9 from photoemission on oxides and GaN: 7% off on average (our mark is 10%), and 3 are too large in size; the changes between them are 71% off (mark 50%), and 24 of 27 go the right way. This missed our marks. A search with twice the effort, from another seed, found a lower form, by over 0.02 J/m², in 3 of 34 films with an ending or moved ions that keep their phase. The largest gain was 0.09 J/m², or 8% of their mean surface energy. The records give the forms so found, but a film with no such start may have missed as much. With hydrogen on the faces, the levels depend on which of several nearly tied arrangements is lowest. In 33 of our first 94 watered films with several forms, those within 0.1 eV of each other differed by over 0.5 eV in the vacuum's step, and by up to 1.9 eV, or 30% of an ionisation energy. One-shot gaps are wider than self-consistent ones by 10% in TiO2, 32% in CeO2, and within 5% of them in our other compounds that had both."], "members": [{"member": "n = 1", "note": "A film that we count as having left this phase is 0.11 J/m² lower in r²SCAN+rVV10. Any faces with which it leaves its phase are passed over, so its faces needn't be those that it has at other thicknesses. The bare film that its change counts from is only metastable, 0.30 J/m² over one that has left the phase, in r²SCAN+rVV10.", "r²SCAN+rVV10": 3.96, "one-shot HSE06": 5.08, "HSE06": 4.95}, {"member": "n = 3", "note": "A film that we count as having left this phase is 0.11 J/m² lower in r²SCAN+rVV10. Any faces with which it leaves its phase are passed over, so its faces needn't be those that it has at other thicknesses. The bare film that its change counts from is only metastable, 0.30 J/m² over one that has left the phase, in r²SCAN+rVV10.", "r²SCAN+rVV10": 3.77, "one-shot HSE06": 4.57, "HSE06": 4.4}], "agreement": {"margin": 0.05, "all methods": {"on_each_member's_sign": {"agree": 2, "disagree": 0}, "on_each_pair's_order": {"agree": 1, "disagree": 0}}, "one-shot HSE06 against r²SCAN+rVV10": {"on_each_member's_sign": {"agree": 2, "disagree": 0}, "on_each_pair's_order": {"agree": 1, "disagree": 0}, "mean_difference": 0.96, "mean_absolute_difference_as_percent_of_the_mean_size": 24.8, "mean_absolute_difference_in_changes_between_members_as_percent_of_their_mean_size": 168.4}, "HSE06 against r²SCAN+rVV10": {"on_each_member's_sign": {"agree": 2, "disagree": 0}, "on_each_pair's_order": {"agree": 1, "disagree": 0}, "mean_difference": 0.81, "mean_absolute_difference_as_percent_of_the_mean_size": 21.0, "mean_absolute_difference_in_changes_between_members_as_percent_of_their_mean_size": 189.5}}}, {"quantity": "the crystal's ionisation energy through the film's faces, as their mean, in eV", "methods_and_checks": ["Single points, in VASP unless another code is named, on r²SCAN+rVV10 structures that the learned potential PET-MAD searched, at 0 K with static nuclei. One-shot HSE06 is HSE06's energy and levels on r²SCAN+rVV10's orbitals, without self-consistency. The crystals' ionisation energies in HSE06, one-shot or self-consistent, against 9 from photoemission on oxides and GaN: 7% off on average (our mark is 10%), and 3 are too large in size; the changes between them are 71% off (mark 50%), and 24 of 27 go the right way. This missed our marks. A search with twice the effort, from another seed, found a lower form, by over 0.02 J/m², in 3 of 34 films with an ending or moved ions that keep their phase. The largest gain was 0.09 J/m², or 8% of their mean surface energy. The records give the forms so found, but a film with no such start may have missed as much. With hydrogen on the faces, the levels depend on which of several nearly tied arrangements is lowest. In 33 of our first 94 watered films with several forms, those within 0.1 eV of each other differed by over 0.5 eV in the vacuum's step, and by up to 1.9 eV, or 30% of an ionisation energy. One-shot gaps are wider than self-consistent ones by 10% in TiO2, 32% in CeO2, and within 5% of them in our other compounds that had both."], "members": [{"member": "n = 1", "note": "A film that we count as having left this phase is 0.11 J/m² lower in r²SCAN+rVV10. Any faces with which it leaves its phase are passed over, so its faces needn't be those that it has at other thicknesses. The bare film that its change counts from is only metastable, 0.30 J/m² over one that has left the phase, in r²SCAN+rVV10.", "r²SCAN+rVV10": 6.52, "one-shot HSE06": 7.22, "HSE06": 7.13}, {"member": "n = 3", "note": "A film that we count as having left this phase is 0.11 J/m² lower in r²SCAN+rVV10. Any faces with which it leaves its phase are passed over, so its faces needn't be those that it has at other thicknesses. The bare film that its change counts from is only metastable, 0.30 J/m² over one that has left the phase, in r²SCAN+rVV10.", "r²SCAN+rVV10": 5.49, "one-shot HSE06": 6.19, "HSE06": 6.07}], "agreement": {"margin": 0.05, "all methods": {"on_each_member's_sign": {"agree": 2, "disagree": 0}, "on_each_pair's_order": {"agree": 1, "disagree": 0}}, "one-shot HSE06 against r²SCAN+rVV10": {"on_each_member's_sign": {"agree": 2, "disagree": 0}, "on_each_pair's_order": {"agree": 1, "disagree": 0}, "mean_difference": 0.7, "mean_absolute_difference_as_percent_of_the_mean_size": 11.7, "mean_absolute_difference_in_changes_between_members_as_percent_of_their_mean_size": 0.0}, "HSE06 against r²SCAN+rVV10": {"on_each_member's_sign": {"agree": 2, "disagree": 0}, "on_each_pair's_order": {"agree": 1, "disagree": 0}, "mean_difference": 0.595, "mean_absolute_difference_as_percent_of_the_mean_size": 9.9, "mean_absolute_difference_in_changes_between_members_as_percent_of_their_mean_size": 2.9}}}, {"quantity": "the energy of the change from the bare film, against free NH3 and H2O at 0 K, in eV for each (O replaced by NH)", "methods_and_checks": ["Single points, in VASP unless another code is named, on r²SCAN+rVV10 structures that the learned potential PET-MAD searched, at 0 K with static nuclei. One-shot HSE06 is HSE06's energy and levels on r²SCAN+rVV10's orbitals, without self-consistency. It hasn't been checked against measurements. A search with twice the effort, from another seed, found a lower form, by over 0.02 J/m², in 3 of 34 films with an ending or moved ions that keep their phase. The largest gain was 0.09 J/m², or 8% of their mean surface energy. The records give the forms so found, but a film with no such start may have missed as much."], "members": [{"member": "n = 1", "note": "A film that we count as having left this phase is 0.11 J/m² lower in r²SCAN+rVV10. Any faces with which it leaves its phase are passed over, so its faces needn't be those that it has at other thicknesses. The bare film that its change counts from is only metastable, 0.30 J/m² over one that has left the phase, in r²SCAN+rVV10.", "r²SCAN+rVV10": 0.756, "r²SCAN": 0.795, "PBEsol": 0.616, "LDA": 0.594, "one-shot HSE06": 0.65, "HSE06": 0.646}, {"member": "n = 3", "note": "A film that we count as having left this phase is 0.11 J/m² lower in r²SCAN+rVV10. Any faces with which it leaves its phase are passed over, so its faces needn't be those that it has at other thicknesses. The bare film that its change counts from is only metastable, 0.30 J/m² over one that has left the phase, in r²SCAN+rVV10.", "r²SCAN+rVV10": 0.881, "r²SCAN": 0.914, "PBEsol": 0.791, "LDA": 0.781, "one-shot HSE06": 0.818, "HSE06": 0.818}], "agreement": {"margin": 0.03, "all methods": {"on_each_member's_sign": {"agree": 2, "disagree": 0}, "on_each_pair's_order": {"agree": 1, "disagree": 0}}, "r²SCAN against r²SCAN+rVV10": {"on_each_member's_sign": {"agree": 2, "disagree": 0}, "on_each_pair's_order": {"agree": 1, "disagree": 0}, "mean_difference": 0.036, "mean_absolute_difference_as_percent_of_the_mean_size": 4.4, "mean_absolute_difference_in_changes_between_members_as_percent_of_their_mean_size": 4.8}, "PBEsol against r²SCAN+rVV10": {"on_each_member's_sign": {"agree": 2, "disagree": 0}, "on_each_pair's_order": {"agree": 1, "disagree": 0}, "mean_difference": -0.115, "mean_absolute_difference_as_percent_of_the_mean_size": 14.1, "mean_absolute_difference_in_changes_between_members_as_percent_of_their_mean_size": 40.0}, "LDA against r²SCAN+rVV10": {"on_each_member's_sign": {"agree": 2, "disagree": 0}, "on_each_pair's_order": {"agree": 1, "disagree": 0}, "mean_difference": -0.131, "mean_absolute_difference_as_percent_of_the_mean_size": 16.0, "mean_absolute_difference_in_changes_between_members_as_percent_of_their_mean_size": 49.6}, "one-shot HSE06 against r²SCAN+rVV10": {"on_each_member's_sign": {"agree": 2, "disagree": 0}, "on_each_pair's_order": {"agree": 1, "disagree": 0}, "mean_difference": -0.0845, "mean_absolute_difference_as_percent_of_the_mean_size": 10.3, "mean_absolute_difference_in_changes_between_members_as_percent_of_their_mean_size": 34.4}, "HSE06 against r²SCAN+rVV10": {"on_each_member's_sign": {"agree": 2, "disagree": 0}, "on_each_pair's_order": {"agree": 1, "disagree": 0}, "mean_difference": -0.0865, "mean_absolute_difference_as_percent_of_the_mean_size": 10.6, "mean_absolute_difference_in_changes_between_members_as_percent_of_their_mean_size": 37.6}}}, {"quantity": "the mean surface stress, in N/m", "methods_and_checks": ["Single points, in VASP unless another code is named, on r²SCAN+rVV10 structures that the learned potential PET-MAD searched, at 0 K with static nuclei. One-shot HSE06 is HSE06's energy and levels on r²SCAN+rVV10's orbitals, without self-consistency. It hasn't been checked against measurements. A search with twice the effort, from another seed, found a lower form, by over 0.02 J/m², in 3 of 34 films with an ending or moved ions that keep their phase. The largest gain was 0.09 J/m², or 8% of their mean surface energy. The records give the forms so found, but a film with no such start may have missed as much."], "members": [{"member": "n = 1", "note": "A film that we count as having left this phase is 0.11 J/m² lower in r²SCAN+rVV10. Any faces with which it leaves its phase are passed over, so its faces needn't be those that it has at other thicknesses. The bare film that its change counts from is only metastable, 0.30 J/m² over one that has left the phase, in r²SCAN+rVV10.", "r²SCAN+rVV10": 4.83}, {"member": "n = 3", "note": "A film that we count as having left this phase is 0.11 J/m² lower in r²SCAN+rVV10. Any faces with which it leaves its phase are passed over, so its faces needn't be those that it has at other thicknesses. The bare film that its change counts from is only metastable, 0.30 J/m² over one that has left the phase, in r²SCAN+rVV10.", "r²SCAN+rVV10": 3.56}]}]}